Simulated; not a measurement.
{"formula": "LaRuSn2", "space_group": "P2_1/m", "property": "optical response and colour of a metal", "method": {"name": "r²SCAN", "program": "dft", "known_error": "In our tests on 21 metals, its reflectance near 633 nm missed the measured one by 4 percentage points in the median, but by 19 to 28 in copper, TiN and AuAl₂, and in an earlier test by 38 in VN."}, "notes": ["The spectrum is that of independent particles, without local fields or spin–orbit coupling. The free electrons' damping isn't calculated, but taken as 0.1 eV. The transitions between bands are smeared by 0.1 eV, and their lifetimes, which would smooth peaks and dips, are left out.", "A reflectance is a flat surface's at normal incidence, and the colour is that of its mirror reflection in daylight. They and ε are means over polarisations. The film is free-standing and has that mean ε, and the sunlight is AM1.5G. The sphere is far smaller than the wavelength, and a value for a range is a mean over photon energy. The dip is the lowest clear local minimum from 390 to 750 nm, and its place is only rough.", "r²SCAN misplaces the f levels of La, so the transitions from or to them are unreliable.", "The lowest plasmon is taken as the first energy at which ε₁ rises through zero with an ε₂ under 2, or under 5 if that zero is sharp. The strongest peak of energy loss can lie far higher. Over 8 eV ε₁ often grazes zero, so the plasmon can be many eV wide, and another zero could have counted. Its energy hasn't been tested against measurement."], "structure": {"cell": {"a": 4.877, "b": 4.731, "c": 9.063, "beta": 105.43}, "sites": [["La", "2e", 0.0669, 0.25, 0.216], ["Ru", "2e", 0.2232, 0.25, 0.6103], ["Sn", "2e", 0.4898, 0.25, 0.8987], ["Sn", "2e", 0.6826, 0.25, 0.4975]], "relaxed_in": "r²SCAN", "starting_structure": "a guess, made by putting other elements into another crystal's structure, and relaxing or resizing it with learned potentials"}, "values": {"unscreened_plasma_energy_of_free_electrons_eV": 3.01, "least_unscreened_plasma_energy_over_polarisations_eV": 2.34, "polarisation_of_plasmon_and_onset": "in the direction in which the crystal conducts best", "lowest_plasmon_eV": 14.03, "interband_onset_eV": null, "reflectance_percent": {"450 nm": 42, "550 nm": 47, "633 nm": 45, "650 nm": 44}, "permittivity_at_633_nm": {"ε1": 7.1, "ε2": 16}, "dip_in_reflectance": {"wavelength_nm": 480, "reflectance_percent": 42}, "interband_ε2": {"0.5 eV": 23, "0.75 eV": 23, "1 eV": 29, "1.25 eV": 24, "1.5 eV": 17, "2 eV": 17, "3 eV": 14, "5 eV": 9.4}, "colour_CIELAB": {"L*": 74, "a*": -2, "b*": 4, "C*": 5}, "sunlight_absorbed_by_an_opaque_piece_percent": 51, "daylight_through_a_10_nm_film_percent": 28, "width_of_hyperbolic_range_eV": 0.0, "absorption_of_a_small_sphere_in_water_um2_per_um3": {"400 to 700 nm": 14, "700 to 1350 nm": 6.0}, "mean_interband_ε2_from_800_to_2500_nm": 24}, "ground_state": {"method": "r²SCAN", "program": "dft", "energy_above_hull_meV_per_atom": 23, "magnetic_order": "none"}, "notes_on_the_results": {"notes": ["The free electrons' plasma energy is 3.01 eV (3.4 along b, 3.2 at 8° from a and 2.3 nearly perpendicular to the ab plane). The plasmon is given for light polarised in the direction in which the crystal conducts best. That polarisation's ε₁ first rises through zero at 0.58 eV, but with an ε₂ of 24 that is too damped to count as a plasmon. The lowest zero that is sharp, or has little loss, is the plasmon at 14.03 eV.", "Up to 8 eV, the mean ε₂ of the transitions between bands has a local peak of 29 at 1.0 eV. For light polarised in the direction in which the crystal conducts best, the ε₂ of the transitions between bands is already over 1 at 0.3 eV, the lowest energy that is looked at, so no onset is given. A clear window, in which it stays under 1 just above the plasmon, is looked for only where the plasmon lies under 5 eV.", "At 633 nm, by axis, ε is 5.3 + 19i along b, 5.9 + 11i nearly perpendicular to the bc plane and 10 + 19i at 7° from c. Depending on the polarisation, the reflectance runs from 38 to 49%, a contrast of 11 points.", "The absorption of a small sphere of it in water has no strong, clear peak between 0.5 and 5 eV, but rises to 54 μm² per μm³ by 5 eV. The sphere's plasmon needs ε₁ near −3.5 and a small ε₂.", "From 3.36 eV to 3.86 eV, ε₁ is negative for one polarisation and positive for another, and that is the widest of several such stretches. But to count as hyperbolic it has to be larger in size than ε₂ in both, and no such range is 0.05 eV wide. Within that stretch it comes nearest at 3.48 eV, where ε is −0.95 + 13i at 3° from c and 3.6 + 12i nearly perpendicular to the bc plane."]}, "run_times": {"this_property": ["r²SCAN single point with independent-particle optics (8 atoms, 324 k-points, 147 bands, k·p interpolation between the k-points): 3.9 min on 4 vCPUs (Intel Xeon)."]}}